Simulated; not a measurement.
{"formula": "LaMgBi2", "space_group": "P4/nmm", "property": "magnetic moments under pressure", "method": {"name": "r²SCAN+rVV10, from cells of slightly less and more volume with the shape and atoms relaxed, at 0 K", "program": "dft", "known_error": "In our tests of r²SCAN on three strongly magnetic metals, the net moment's fall with pressure was within 12% of the measured one in two of them, but three times too small in YFe₂, and in 29 crystals whose d ln m/d ln V was 1 or more, another meta-GGA found no magnetic order in half, and typically differed by a factor of two in the rest."}, "notes": ["The values leave out spin–orbit coupling.", "The remaining notes are on the crystal's structure and ground state.", "r²SCAN+rVV10 can give a metal moments that are too large, or that the real one lacks, and can choose the wrong order."], "structure": {"origin_choice": 2, "cell": {"a": 4.591, "c": 11.305}, "sites": [["La", "2c", 0.25, 0.25, 0.2794], ["Mg", "2a", 0.75, 0.25, 0], ["Bi", "2b", 0.75, 0.25, 0.5], ["Bi", "2c", 0.25, 0.25, 0.8258]], "relaxed_in": "r²SCAN+rVV10", "starting_structure": "a calculated one from the Alexandria database"}, "values": {"log_moment_slope_with_log_volume": 0.33, "hydrostatic_bulk_modulus_GPa": 49.9}, "ground_state": {"method": "r²SCAN+rVV10", "program": "dft", "energy_above_hull_meV_per_atom": 48, "magnetic_order": "ferromagnetic", "kind_of_order_is_decided_in_this_method": false}, "notes_on_the_results": {"notes": ["With 2% less and more volume (steps of 0.02 in ln V), and the shape and atoms relaxed, in the same magnetic order, the pressure changes by +1.04 and −0.95 GPa, which is a bulk modulus of 49.9 GPa. Each 1% of volume changes a by 0.30% and c by 0.41%.", "The integral of the spin density's size, which is 0.12 μB per atom, changes by −0.75% when squeezed and by +0.56% when stretched, so d ln m/d ln V is 0.33. The net moment changes by −0.001 and 0.000 μB per formula unit."]}, "run_times": {"this_property": ["r²SCAN+rVV10 relaxation in a fixed cell, 5 runs (8 atoms, 384 k-points, spin-polarised): from 17 s (2 steps) to 29 s (3 steps) on 16 vCPUs (AMD EPYC), summing to 1.8 min."]}}